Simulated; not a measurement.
{"formula": "Na4Y3CrS8", "space_group": "R-3m", "property": "magnetic ordering temperature, exchange couplings and magnons", "method": {"name": "r²SCAN fit to collinear orders' energies, with a classical Monte Carlo", "program": "The DFT code and UppASD 6.0.2", "known_error": "On insulators in our tests, it came within a quarter of the measured ordering temperature for 8 of 17, and was mostly too high."}, "notes": ["These values belong to the calculated collinear order, which may well not be the real one, and another order would have others.", "The couplings are from the energies of collinear orders, with the relaxed crystal held. 6 runs were made, in cells of up to 32 atoms. The k-meshes have 15 to 18 points.", "The model leaves out anisotropy, which can hold a collinear order against a small gain.", "The Curie–Weiss temperature is much rougher than an ordering temperature, and can have the wrong sign where couplings compete.", "A coupling's neighbours are the number of such pairs that an atom of its first site has, on average.", "With the same couplings, quantum spins S would have mean-field and Curie–Weiss temperatures (S + 1)/S times as large as these classical ones.", "For Cr, Mn, Fe and Ni, r²SCAN's couplings are about 1.2 to 2.2 times too strong (judging by Alaei et al., arXiv:2504.15764). Classical spins order too low, which partly hides that in the temperature.", "The remaining notes are on the crystal's structure and ground state.", "r²SCAN can choose the wrong magnetic order, or give one to a crystal that really has none."], "caution": "Some of these results are doubtful; see the notes after them.", "structure": {"cell": {"a": 7.757, "c": 19.83}, "sites": [["Na", "3a", 0, 0, 0], ["Na", "9e", 0.5, 0, 0], ["Y", "9d", 0.5, 0, 0.5], ["Cr", "3b", 0, 0, 0.5], ["S", "6c", 0, 0, 0.2438], ["S", "18h", 0.1553, 0.8447, 0.573]], "relaxed_in": "r²SCAN", "starting_structure": "a calculated one from the Alexandria database"}, "values": {"neel_temperature_K": null, "mean_field_temperature_K": null, "curie_weiss_temperature_K": -19, "model_keeps_the_order": false, "magnon_bandwidth_meV": null, "mean_spins_with_what_they_induce_μB": {"Cr": 3.0}, "chief_couplings": [{"pair": "Cr–Cr", "distance_Å": 7.76, "neighbours": 6, "spins": "67% opposed", "J_meV": -0.64}, {"pair": "Cr–Cr", "distance_Å": 7.98, "neighbours": 6, "spins": "67% opposed", "J_meV": -0.16}]}, "ground_state": {"method": "r²SCAN", "program": "dft", "energy_above_hull_meV_per_atom": 49, "magnetic_order": "antiferromagnetic"}, "notes_on_the_results": {"notes": ["They are fitted to E = −Σ J e·e over pairs of unit vectors, so a positive J favours parallel spins. There are 2 couplings, out to 8.0 Å, which take in those of longer bonds. The fit misses the energies by 0.01 meV per spin, where those energies span 3.2 meV per spin.", "All of one atom's couplings add up to: Cr +1.61 meV. In such a sum each counts as positive where it favours this order. In the model, parallel spins lie 3.2 meV per spin above this order, with the structure held.", "Cooled in UppASD, the model ends in a spiral or canted state, 0.18 meV per spin below this order. That gain is 18.0% of the cooled state's energy. In that state the Cr–Cr pairs at 7.76 Å that are parallel in this order have a mean cosine of −0.31, and the Cr–Cr pairs at 7.76 Å that are opposed in this order have a mean cosine of −0.57.", "In a classical Monte Carlo (UppASD) the cooled state orders at 2.5 K, against 7.6 K in mean field. Since that state isn't the collinear order that was calculated, neither of its temperatures is given as a value. Many other orders have almost the same energy, and the order in which the simulated sample began may only be frozen in, so the Monte Carlo's figure is an upper bound.", "The remaining notes are on the crystal's structure and ground state.", "Without a U, the gap in r²SCAN of a compound with moments on an open d shell can be several times too narrow."]}, "run_times": {"this_property": ["r²SCAN single point, 4 runs (32 atoms, spin-polarised): from 6 s to 12 s (both of those: 15 k-points) on 16 vCPUs, summing to 32 s.", "r²SCAN single point, 2 runs (32 atoms, 16 k-points, spin-polarised): 31 to 33 s each on 4 vCPUs (Intel Xeon).", "UppASD, classical Heisenberg Monte Carlo temperature scan with the model's ground state (2 spins and 12 couplings per cell, supercells of some thousands of spins): 18 s on 16 vCPUs (AMD EPYC).", "Together these used 18 vCPU-minutes."]}}